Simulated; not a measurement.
{"material": "amorphous SiO₂/largely crystalline HfO₂ with an oxide layer of 50% Al and 50% Dy", "family": "dipole layers between amorphous silica and largely crystalline hafnia", "design": {"dopant": "Al", "codopant": "Dy", "share": 50}, "added_cations_1e14_per_cm2": {"Al": 3.63, "Dy": 3.63}, "method": "Learned potentials made this structure. NEP89 quenched the two films, and PET-MAD relaxed them, and then, with every mass set to 25 u, melted the middle of the stack at 5000 K, held it at 3200 K for 4.5 ps, cooled it to 1400 K in 9 ps and then to 100 K, and relaxed it. r²SCAN in our DFT code at 500 eV (PAW, Γ point, dipole correction) then relaxed it for up to 12 steps, towards 0.12 eV/Å. Atoms tagged 0 stayed where the potentials put them, and those tagged 2 moved as one body. The undoped stacks' and crystalline oxides' values were calculated beforehand in our DFT code, with the same PAW files. A threshold shift is the vacuum step of a blank, which is the same stack with a layer of HfO₂, less this stack's. The learned potential is poor for open 4f shells, so it melted Y in place of Dy, and only the DFT relaxation tells the two apart. There Dy is trivalent, with its 4f electrons held in the core, so their levels are left out of the gap.", "check_against_measurements": "This method missed its check: for six elements, differences between mean shifts were 0.32 V off, where 0.25 was allowed and predicting no change gives 0.44. That supports a large change's direction, and not its size. The other quantities are unchecked. Measured with Al alone, in other stacks: +40 mV for each 10¹⁴/cm² (Suarez-Segovia et al., IEEE Electron Device Letters), and +0.12 V for 0.56 nm of its oxide (Zheng et al., IEEE Transactions on Electron Devices, 2022). Measured with Dy alone, in other stacks: about −0.25 V from a 1 nm cap, of which an unknown share reached the interface (Van Elshocht et al., Journal of Vacuum Science and Technology B 27, 209, 2009).", "limits": "There is no silicon channel, gate metal or fixed charge, and the layer was put at the interface by hand. The potentials have no explicit long-range electrostatics. PET-MAD's energies favour large dipoles more than r²SCAN's do, so it probably exaggerates differences between layers. The slab's free faces can set its gap. The melt's height is fixed by an assumed volume for each oxide, which the added thickness mostly repeats.", "note": "This is one small glass. Its step scatters from glass to glass by 0.6 to 1.2 V, depending on the layer, so only the mean of many is a prediction. A state's shares are as our DFT code divides it among the atoms, and another division would give other shares.", "caution": "Some of these results are doubtful; see the notes after them.", "zero_of_the_shifts": "The blank only adds HfO₂ to HfO₂, which should shift nothing, yet its vacuum step lies 0.26 ± 0.05 V from that of the stack with no layer, for an unknown cause. So the zero of these shifts is unsure by about that much, and those from the blank were mostly more negative than the measured ones. This layer's mean shift is negative from the blank and positive from the stack with no layer, so the calculation doesn't show which way it moves a threshold.", "threshold_shift_of_all_cells_V": {"mean": -0.203, "standard_error": 0.077, "cells": 127, "mean_from_the_stack_with_no_layer": 0.067}, "r2SCAN": {"vacuum_step_hafnia_less_silica_eV": -1.472, "slab_gap_eV": 4.572, "highest_filled_state_shares": {"Si": 0.0, "O": 0.95, "Hf": 0.05, "Dy": 0.0, "Al": 0.0}, "lowest_empty_state_shares": {"Si": 0.0, "O": 0.4, "Hf": 0.6, "Dy": 0.0, "Al": 0.0}, "threshold_shift_V": 0.851, "largest_force_left_eV_per_angstrom": 0.086, "dopants": {"Al": {"effective_coordination_number": 4.15, "oxygen_bond_angstrom": 1.785, "share_of_its_oxygens_on_Si": 0.2, "share_of_its_oxygens_on_Hf": 0.8}, "Dy": {"effective_coordination_number": 4.75, "oxygen_bond_angstrom": 2.238, "share_of_its_oxygens_on_Si": 0.47, "share_of_its_oxygens_on_Hf": 0.63}}, "Si_O_Si_bridges": 42, "oxygens_on_one_Si": 12, "O_O_bonds": 0}, "structure_from_the_learned_potentials": {"cell_angstrom": [10.5, 10.5, 29.0], "elements": "Si O O Si Si O O O O Si O O O Si O Si O Si O O O O Si O Si Si Si Si O O Si O O O Si Si Si Si O O O O Si O O O Si O O O O O O O O Si O O O O O O O O O Si O Si O Si O Si O O O Hf O O Hf O Hf Hf Hf O O Hf Hf O Hf O O O Hf O Hf O O O O O Hf Hf O O Hf O Hf O O O O O O Hf Hf O O Hf O O O O O Hf O Hf O O O Hf O Hf O O O Hf Hf O O Hf O O O O O O Dy O O Al O O O Al Al O Dy Al O O Dy O Dy O", "tags": "01111010111010101101110001110011001101001000010100111111110111100010000121221121212121122221121111212221221111211112212212112222221221121211212111111111111111111111", "positions_angstrom": [[6.169, 8.598, 8.543], [0.21, 0.141, 11.797], [10.041, 3.155, 9.818], [9.498, 9.965, 10.936], [8.596, 1.131, 15.211], [3.147, 6.063, 6.783], [4.806, 7.042, 12.072], [7.966, 6.501, 6.04], [5.35, 7.867, 9.753], [8.359, 5.626, 12.188], [6.136, 9.248, 15.263], [3.481, 0.656, 8.203], [6.895, 2.798, 11.028], [1.668, 5.991, 7.474], [3.516, 5.708, 10.38], [1.436, 3.488, 6.174], [0.412, 6.291, 15.313], [9.312, 6.409, 15.14], [7.749, 8.847, 8.734], [3.263, 7.679, 14.001], [5.14, 0.761, 10.284], [2.152, 7.506, 11.594], [9.06, 3.06, 6.52], [9.16, 4.525, 7.164], [2.323, 1.757, 8.391], [0.165, 4.046, 11.028], [6.009, 4.063, 11.363], [2.027, 6.351, 10.49], [2.502, 4.258, 5.161], [5.231, 5.897, 5.383], [8.734, 7.687, 9.584], [1.031, 1.75, 13.994], [0.892, 1.212, 8.912], [1.892, 6.64, 8.953], [4.94, 6.502, 10.547], [0.339, 0.433, 13.394], [6.396, 6.218, 6.527], [3.479, 7.931, 12.457], [6.425, 4.864, 7.464], [9.197, 1.808, 7.553], [9.386, 4.341, 11.994], [5.918, 7.503, 7.383], [6.14, 3.351, 6.887], [2.119, 2.193, 6.838], [5.834, 2.175, 7.957], [2.944, 2.829, 9.481], [3.899, 4.96, 5.811], [6.9, 4.886, 12.548], [10.445, 3.09, 5.58], [4.702, 3.563, 6.138], [4.431, 3.597, 11.665], [5.352, 0.723, 12.902], [0.662, 5.539, 10.717], [1.562, 3.433, 11.64], [3.779, 9.431, 11.916], [4.316, 0.407, 11.674], [3.053, 1.397, 11.712], [9.011, 0.714, 9.952], [7.493, 2.953, 6.005], [5.954, 5.277, 10.269], [8.321, 6.686, 10.89], [9.945, 8.641, 10.116], [7.134, 1.628, 14.638], [9.209, 6.753, 8.371], [0.376, 6.528, 6.553], [5.028, 0.92, 8.622], [8.144, 9.708, 11.736], [9.854, 1.72, 9.036], [5.696, 10.062, 8.122], [9.309, 6.097, 6.923], [1.32, 4.409, 7.534], [3.024, 2.909, 11.127], [7.271, 10.334, 22.021], [8.676, 5.157, 16.041], [2.018, 2.598, 23.787], [5.522, 3.97, 22.311], [7.437, 3.454, 17.879], [0.204, 8.953, 18.225], [3.773, 6.553, 23.414], [1.96, 9.042, 20.183], [2.021, 3.968, 22.314], [5.682, 10.396, 18.652], [9.021, 9.22, 22.314], [2.364, 1.665, 19.049], [5.524, 5.408, 23.838], [7.099, 2.651, 19.69], [0.212, 7.509, 19.662], [7.27, 7.808, 21.83], [0.273, 6.555, 23.414], [0.268, 7.807, 21.83], [9.021, 7.849, 23.787], [5.209, 1.515, 19.641], [1.825, 10.3, 18.471], [5.523, 0.158, 23.837], [1.642, 6.388, 16.894], [5.774, 0.78, 16.942], [2.381, 4.543, 16.177], [9.004, 3.589, 20.055], [2.018, 7.848, 23.789], [5.45, 5.215, 16.155], [2.021, 9.219, 22.315], [7.273, 6.554, 23.413], [3.766, 7.807, 21.831], [7.24, 8.862, 17.988], [0.272, 1.305, 23.412], [0.271, 10.332, 22.024], [0.465, 2.73, 19.632], [8.962, 6.359, 19.882], [10.468, 0.848, 19.137], [10.422, 6.331, 17.913], [0.268, 2.556, 21.828], [5.629, 8.961, 20.172], [0.082, 3.61, 17.924], [8.919, 4.993, 18.23], [7.173, 7.446, 19.702], [9.021, 0.158, 23.837], [3.765, 2.556, 21.828], [5.166, 0.789, 15.064], [0.273, 5.084, 22.024], [2.022, 0.157, 23.838], [2.024, 3.89, 20.23], [5.519, 2.6, 23.783], [2.025, 6.695, 19.142], [3.707, 7.771, 19.549], [2.024, 5.406, 23.839], [3.772, 1.306, 23.412], [9.019, 2.6, 23.783], [3.772, 5.083, 22.024], [5.519, 7.849, 23.785], [9.022, 3.97, 22.312], [2.129, 8.298, 16.459], [7.272, 1.306, 23.41], [3.771, 10.332, 22.024], [8.687, 7.753, 15.737], [4.047, 6.876, 17.58], [5.521, 9.22, 22.313], [3.802, 2.997, 19.696], [7.267, 2.559, 21.827], [5.608, 3.886, 20.265], [9.048, 10.109, 18.495], [9.023, 5.408, 23.837], [8.93, 8.921, 20.127], [7.272, 5.085, 22.022], [5.3, 6.499, 19.707], [9.249, 2.458, 15.78], [8.812, 6.31, 13.581], [0.927, 2.696, 15.914], [4.668, 2.727, 15.392], [7.118, 6.056, 18.166], [7.565, 8.929, 16.168], [8.567, 10.445, 16.351], [4.301, 4.096, 18.082], [1.409, 0.555, 16.624], [4.068, 4.09, 16.291], [1.879, 9.75, 15.47], [3.791, 9.54, 18.36], [7.4, 1.124, 12.217], [5.34, 5.66, 18.012], [3.568, 10.168, 15.201], [9.207, 0.638, 13.791], [4.345, 8.07, 15.714], [7.588, 0.769, 19.214], [7.057, 3.721, 15.74], [0.839, 9.611, 14.13]]}, "structure_after_r2SCAN": {"cell_angstrom": [10.5, 10.5, 29.0], "elements": "Si O O Si Si O O O O Si O O O Si O Si O Si O O O O Si O Si Si Si Si O O Si O O O Si Si Si Si O O O O Si O O O Si O O O O O O O O Si O O O O O O O O O Si O Si O Si O Si O O O Hf O O Hf O Hf Hf Hf O O Hf Hf O Hf O O O Hf O Hf O O O O O Hf Hf O O Hf O Hf O O O O O O Hf Hf O O Hf O O O O O Hf O Hf O O O Hf O Hf O O O Hf Hf O O Hf O O O O O O Dy O O Al O O O Al Al O Dy Al O O Dy O Dy O", "tags": "01111010111010101101110001110011001101001000010100111111110111100010000121221121212121122221121111212221221111211112212212112222221221121211212111111111111111111111", "positions_angstrom": [[6.169, 8.598, 8.543], [0.117, 0.332, 11.754], [10.016, 3.164, 9.829], [9.438, 10.03, 10.944], [8.419, 1.653, 15.037], [3.147, 6.063, 6.783], [4.725, 7.156, 12.088], [7.966, 6.501, 6.04], [5.294, 7.925, 9.747], [8.298, 5.72, 12.138], [5.96, 9.799, 15.155], [3.481, 0.656, 8.203], [6.879, 2.932, 10.901], [1.668, 5.991, 7.474], [3.444, 5.763, 10.46], [1.436, 3.488, 6.174], [0.221, 6.809, 15.206], [9.124, 6.881, 15.007], [7.749, 8.847, 8.734], [3.161, 7.893, 13.997], [5.133, 0.81, 10.283], [2.08, 7.602, 11.579], [9.06, 3.06, 6.52], [9.16, 4.525, 7.164], [2.323, 1.757, 8.391], [0.106, 4.133, 10.997], [5.972, 4.151, 11.316], [1.954, 6.419, 10.506], [2.502, 4.258, 5.161], [5.231, 5.897, 5.383], [8.737, 7.719, 9.564], [0.867, 2.131, 13.87], [0.892, 1.212, 8.912], [1.892, 6.64, 8.953], [4.861, 6.59, 10.573], [0.167, 0.794, 13.316], [6.396, 6.218, 6.527], [3.398, 8.052, 12.445], [6.425, 4.864, 7.464], [9.197, 1.808, 7.553], [9.341, 4.437, 11.991], [5.918, 7.503, 7.383], [6.14, 3.351, 6.887], [2.119, 2.193, 6.838], [5.834, 2.175, 7.957], [2.945, 2.884, 9.42], [3.899, 4.96, 5.811], [6.847, 4.959, 12.533], [10.445, 3.09, 5.58], [4.702, 3.563, 6.138], [4.41, 3.65, 11.634], [5.239, 0.914, 12.841], [0.554, 5.651, 10.693], [1.555, 3.589, 11.555], [3.71, 9.532, 11.863], [4.228, 0.508, 11.634], [2.962, 1.491, 11.628], [8.946, 0.728, 9.903], [7.493, 2.953, 6.005], [5.88, 5.385, 10.26], [8.25, 6.731, 10.825], [9.913, 8.693, 10.148], [6.952, 2.114, 14.474], [9.209, 6.753, 8.371], [0.376, 6.528, 6.553], [5.028, 0.92, 8.622], [8.103, 9.783, 11.767], [9.854, 1.72, 9.036], [5.696, 10.062, 8.122], [9.309, 6.097, 6.923], [1.32, 4.409, 7.534], [2.995, 3.013, 11.06], [7.053, 10.981, 21.876], [8.482, 5.69, 15.962], [1.799, 3.246, 23.642], [5.303, 4.617, 22.166], [7.213, 4.045, 17.723], [-0.003, 9.584, 18.082], [3.555, 7.201, 23.269], [1.744, 9.671, 20.052], [1.802, 4.616, 22.169], [5.479, 11.01, 18.521], [8.802, 9.867, 22.169], [2.14, 2.303, 18.93], [5.305, 6.055, 23.693], [6.875, 3.269, 19.538], [-0.002, 8.135, 19.512], [7.051, 8.455, 21.685], [0.055, 7.202, 23.269], [0.05, 8.454, 21.685], [8.802, 8.497, 23.642], [4.985, 2.148, 19.465], [1.616, 10.937, 18.39], [5.304, 0.806, 23.692], [1.455, 6.926, 16.759], [5.588, 1.339, 16.797], [2.192, 5.064, 16.041], [8.787, 4.222, 19.905], [1.8, 8.496, 23.644], [5.282, 5.766, 16.024], [1.802, 9.866, 22.17], [7.054, 7.202, 23.268], [3.547, 8.454, 21.686], [7.066, 9.441, 17.845], [0.053, 1.953, 23.267], [0.052, 10.98, 21.879], [0.252, 3.36, 19.484], [8.754, 6.991, 19.746], [10.251, 1.474, 19.013], [10.228, 6.934, 17.786], [0.049, 3.204, 21.683], [5.422, 9.584, 20.034], [-0.123, 4.2, 17.762], [8.711, 5.598, 18.096], [6.97, 8.063, 19.566], [8.802, 0.805, 23.692], [3.546, 3.204, 21.683], [4.98, 1.305, 14.935], [0.054, 5.731, 21.88], [1.803, 0.804, 23.693], [1.804, 4.531, 20.087], [5.3, 3.247, 23.638], [1.82, 7.314, 19.04], [3.508, 8.377, 19.408], [1.805, 6.054, 23.694], [3.553, 1.953, 23.267], [8.8, 3.247, 23.638], [3.553, 5.73, 21.879], [5.3, 8.497, 23.641], [8.803, 4.618, 22.167], [1.955, 8.827, 16.366], [7.053, 1.954, 23.265], [3.552, 10.98, 21.879], [8.43, 8.246, 15.468], [3.862, 7.442, 17.479], [5.302, 9.868, 22.168], [3.581, 3.63, 19.555], [7.048, 3.206, 21.682], [5.393, 4.516, 20.116], [8.84, 10.734, 18.358], [8.804, 6.056, 23.692], [8.723, 9.559, 19.99], [7.054, 5.733, 21.877], [5.102, 7.117, 19.587], [9.082, 2.987, 15.584], [8.698, 6.53, 13.469], [0.752, 3.234, 15.745], [4.491, 3.268, 15.238], [6.913, 6.658, 18.042], [7.404, 9.466, 16.024], [8.406, 10.984, 16.197], [4.093, 4.686, 17.928], [1.256, 1.142, 16.518], [3.894, 4.652, 16.124], [1.698, 10.293, 15.42], [3.581, 10.152, 18.229], [7.264, 1.221, 12.089], [5.156, 6.229, 17.886], [3.377, 10.667, 15.058], [9.03, 1.09, 13.636], [4.18, 8.614, 15.64], [7.372, 1.387, 19.074], [6.868, 4.259, 15.55], [0.599, 10.016, 14.159]]}, "notes_on_the_results": {"known_limit": "Where our DFT code holds a lanthanide's 4f shell in the core, it uses pslibrary's PAW files with an added f projector. That projector was set by agreement with VASP, so a repeat in VASP isn't wholly independent. "}, "run_times": ["melt and quench of 2 cells with the learned potential PET-MAD, 64 runs (164 atoms): 2,225 to 6,183 s each on 4 vCPUs (AMD EPYC, Intel Xeon).", "r²SCAN relaxation in our DFT code, 128 runs (164 atoms): 113 to 864 s each on 16 vCPUs (AMD EPYC, Intel Xeon).", "HSE06 single point in our DFT code, 4 runs (164 atoms): 510 to 821 s each on 16 vCPUs (AMD EPYC, Intel Xeon)."]}